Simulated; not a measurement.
{"formula": "Ca3CuAl3Sn2", "space_group": "P-62m", "property": "Bader charges", "method": {"name": "r²SCAN, with Bader's analysis of the density", "program": "our DFT code", "known_error": "In our tests on over 100 crystals, our DFT code's and VASP's mean charges of an element differed by 0.01 e in the median, and by about 0.3 e at most, in perchlorates, where our DFT code's match a calculation with all the electrons."}, "notes": ["A Bader charge is not an oxidation state: in a salt it's usually smaller, and in an alloy it also counts how the atoms share the space.", "Our own script averages the atoms' charges, and gives any maximum of the density on a bond between two like atoms of a non-metal or metalloid to those atoms.", "Electrons between the atoms, as in an electride, count as an atom's unless the density has a maximum there.", "The values leave out spin–orbit coupling."], "values": {"mean_charges_e": {"Ca": 1.33, "Cu": -1.29, "Al": 0.28, "Sn": -1.78}, "mean_basin_volumes_Å3": {"Ca": 14.2, "Cu": 24.4, "Al": 19.8, "Sn": 38.8}}, "structure": {"cell": {"a": 7.264, "c": 4.462}, "sites": [["Ca", "3f", 0.4068, 0, 0], ["Cu", "1a", 0, 0, 0], ["Al", "3g", 0.7783, 0, 0.5], ["Sn", "2d", "1/3", "2/3", 0.5]], "relaxed_in": "r²SCAN", "starting_structure": "a calculated one from the Alexandria database"}, "ground_state": {"method": "r²SCAN", "program": "our DFT code", "energy_above_hull_meV_per_atom": 68, "magnetic_order": "none"}, "run_times": {"this_property": ["Our DFT code, r²SCAN single point with Bader charges (9 atoms, 539 k-points): 27 s on 4 vCPUs (AMD EPYC)."]}}